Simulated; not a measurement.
{"formula": "NaZnP", "space_group": "P4/nmm", "property": "point defect", "of": {"defect": "Al on Zn's site"}, "method": {"name": "HSE06 supercell at one k-point, with the atoms held where r²SCAN left them after a search in PBEsol, and corrected for its size", "program": "VASP 6.6.1, with our DFT code for the band gap and the permittivities, and pydefect 0.10.1 for the correction"}, "notes": ["Charges from +1 to −1 were calculated, in a supercell of 48 atoms whose images lie 10.6 Å apart. There, at one mean-value k-point, away from Γ, VASP relaxed eight defect structures with PBEsol, and then, with r²SCAN, the best at each charge that the defect held. A relaxation stops, often at its first step in the second functional, once it is predicted to gain under 4 meV more in the first or 8 meV in the second, and that gain is counted. One that runs out of steps may have up to 50 meV left. The size correction (after Kumagai and Oba) uses a static permittivity of 10.8 to 18.2 by axis.", "Only the nearest neighbours are listed, so longer bonds may be left out.", "A shallow level's depth isn't the hybrid's own, since the model takes its mass and permittivity from the study in r²SCAN.", "The remaining notes are on the crystal's structure and ground state.", "A real form can lie above another if it is made at high pressure or temperature. DFT can also misrank two forms, as r²SCAN puts rutile above anatase, and hcp Co above bcc.", "The gap in r²SCAN is typically 20 to 30% too narrow, by our tests."], "caution": "Some of these results are doubtful; see the notes after them.", "values": {"host_band_gap_eV": 1.77, "stable_charges": [1, 0], "transition_levels": [{"charges": "+1/0", "above_valence_band_eV": 1.75, "below_conduction_band_eV": 0.02, "kind": "shallow donor"}]}, "structure": {"origin_choice": 2, "cell": {"a": 4.03, "c": 6.864}, "sites": [["Na", "2c", 0.25, 0.25, 0.3552], ["Zn", "2a", 0.75, 0.25, 0], ["P", "2c", 0.25, 0.25, 0.7886]], "relaxed_in": "r²SCAN", "starting_structure": "a calculated one from the Materials Project"}, "ground_state": {"method": "r²SCAN", "program": "our DFT code", "energy_above_hull_meV_per_atom": 21, "magnetic_order": "none"}, "notes_on_the_results": {"notes": ["VASP then ran HSE06 on two of the defect's structures and on the perfect cell, with the atoms held. Those are the states that were stable in r²SCAN or might become so, and the hybrid hasn't tested any other charge. The valence-band top is the perfect cell's highest level, moved by r²SCAN's step from its k-point to the true top, and the gap of 1.8 eV is HSE06's by our DFT code.", "As the Fermi level rises through the gap, the defect's charge goes from +1 to 0. (+1/0) is shallow: no deeper state of its electron was found, and a hydrogen-like model with a calculated band mass of 0.27 free-electron masses binds it by roughly 0.016 eV. No negative state was found to be stable in the gap.", "Counting from the valence-band top, the study from r²SCAN's energies, in the same gap, has (+1/0) shallow, about 0.016 eV from the conduction-band bottom by a hydrogen-like model.", "At a charge of +1, it has 4 P at 2.40 Å and 4 Zn at 2.90 Å, where Zn had 4 P at 2.48 Å and 4 Zn at 2.85 Å.", "In HSE06 some of the charge is in a band at a charge of 0, so that state is left out.", "At a charge of −1 the extra electrons spread widely from each of the search's usual starting structures that settled in PBEsol, whose conduction band lies too low. So three distorted starting structures were relaxed again at a k-point where that band lies 0.22 eV higher. None gave a settled structure with those electrons localised in the gap. A DX centre isn't ruled out.", "These further numbers aren't settled. A state at a charge of 0 isn't counted, since some of the charge is in a band. If it is counted, then by HSE06's own states, at +1 and 0, (+1/0) lies 0.12 eV inside the conduction band. The energy of so spread an electron depends on the cell. At its one k-point, the perfect crystal's lowest empty level lies 0.48 eV above the conduction-band bottom, and the electron gains up to 0.15 eV by exchange with itself.", "The remaining notes are on the crystal's structure and ground state.", "The crystal lies 21 meV per atom above another structure of this formula, one built by analogy with a form of KZnP, in space group P6_3/mmc."], "on_the_method": {"known_error": "Twenty donors' levels were 0.13 eV from measured ones on average, but the eight deeper than 0.1 eV were 0.3 off and the worst 1.2."}}, "run_times": {"this_property": ["Our DFT code, r²SCAN single point (6 atoms, 96 k-points): 4 s on 4 vCPUs (AMD EPYC).", "Our DFT code, HSE06 single point with band energies (6 atoms, 128 k-points, bands at 3 k-points): 28 s on 16 vCPUs (AMD EPYC).", "Our DFT code, r²SCAN single point with band energies (6 atoms, 245 k-points, bands at 4 k-points): 4 s on 4 vCPUs (AMD EPYC).", "Our DFT code, r²SCAN DFPT Γ-point phonons, permittivity and Born charges with their ground state (6 atoms, 192 k-points, 1,352-point k-mesh for the density and further k-points of its own for the field's response): 36 s on 16 vCPUs (Intel Xeon).", "pydefect, finite-size charge corrections, 8 runs: 2 to 3 s each on 4 vCPUs, summing to 23 s.", "Its runs, timed or not, include those on the perfect crystal, and the semilocal search for the defect's structures."]}}